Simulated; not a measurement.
{"formula": "RuO2", "space_group": "P4_2/mnm", "property": "the optical frequencies, with the atoms that move in each", "method": {"name": "lattice dynamics at Γ, starting from the crystal as relaxed in r²SCAN+D3", "program": "our DFT code", "run_in": "r²SCAN+D3", "as_run": ["Our DFT code calculated the vibrations at Γ from displacements in r²SCAN+D3, for the relaxed crystal, in its magnetic order."], "in_general": "The harmonic frequencies at the zone centre of the primitive cell are calculated in the ground state's own method and magnetic order, for a metal or an insulator. They leave out the longitudinal shift, anharmonicity and the rest of the zone, so they can't show that a crystal is stable. Against 15 or more crystals' measurements, r²SCAN's and HSE06's highest frequency was typically 2 or 3% off, more if soft. Our DFT code gives the force constants, or VASP the forces on displaced atoms, from which our own scripts take them. The scripts impose the crystal's symmetry and the acoustic sum rule, and find the modes.", "caveats": ["The ground state's runs didn't search the filling of the open d or f shell, so a state of lower energy, perhaps with a gap, may have been missed."]}, "notes": ["Our DFT code calculated the vibrations at Γ from displacements in r²SCAN+D3, for the relaxed crystal, in its magnetic order."], "structure": {"cell": {"a": 4.486, "c": 3.106}, "sites": [["Ru", "2a", 0, 0, 0], ["O", "4f", 0.3046, 0.3046, 0]], "relaxed_in": "r²SCAN+D3", "starting_structure": "a measured one from the Crystallography Open Database"}, "values": {"lowest_optical_vibration_at_Γ_in_cm⁻¹": 175, "highest_vibration_at_Γ_without_the_longitudinal_shift_in_cm⁻¹": 717}, "notes_on_the_results": {"notes": ["Optical vibrations at Γ in cm⁻¹, each with the element that has the largest share of its kinetic energy: 175 (100% O), 181 (93% Ru), 299 (×2, 99% Ru), 404 (×2, 86% O), 414 (100% O), 504 (76% O), 528 (×2, 100% O), 571 (93% O), 653 (×2, 89% O), 670 (100% O), 717 (100% O).", "Each element's frequency in cm⁻¹, if one of its atoms moved in every primitive cell, all in step, with the other atoms held, as a root mean square over sites and directions: Ru 268 and O 521. That leaves out the forces between an atom and its own copies, the nearest 3.1 Å away, so an atom that moved alone could be far faster. The root mean square of all the frequencies at Γ, with the three acoustic ones as zero, is 453 cm⁻¹."]}, "run_times": {"this_calculation": ["Our DFT code, r²SCAN+D3 finite-difference Γ-point phonons with their ground state (6 atoms, 1,408 k-points, spin-polarised): 1.8 min on 16 vCPUs (AMD EPYC)."]}}